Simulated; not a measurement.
{"formula": "CuP4Se4I", "space_group": "Cmce", "property": "electric field gradients and quadrupole couplings", "method": {"name": "r²SCAN+rVV10", "program": "dft", "known_error": "In our tests on 74 crystals, 83 quadrupole couplings of various elements lay typically 10% from the measured ones, and within 25% four times in five, though small ones can be far off."}, "notes": ["The gradients are for atoms at rest. Vzz is the tensor's principal value of largest size. A coupling is the size of eQVzz/h, for the isotope's tabulated quadrupole moment Q (Stone, IAEA, INDC(NDS)-0833, 2021). A site's number counts its element's sites in the structure's order.", "Spin–orbit coupling is left out, which can move the gradients at and beside I. In our tests it moved some heavy elements' by next to nothing, and Bi's in Bi₂Se₃ by over half.", "The remaining notes are on the crystal's structure and ground state.", "r²SCAN+rVV10 puts Cu's and Ag's filled d levels too high, so such a compound's gap is typically 0.6 to 1.1 eV too narrow, and can close."], "caution": "Some of these results are doubtful; see the notes after them.", "values": {"sites": {"Cu": {"Vzz_1e21_V_per_m2": -1.87, "asymmetry": 0.29, "Vzz_axis": "at 35° to its shortest bond (to P)", "isotope": "63Cu", "quadrupole_coupling_size_MHz": 9.92, "highest_NQR_line_MHz": 5.03}, "P1": {"Vzz_1e21_V_per_m2": -10.4, "asymmetry": 0.23}, "P2": {"Vzz_1e21_V_per_m2": -10.3, "asymmetry": 0.42}, "Se1": {"Vzz_1e21_V_per_m2": -48.8, "asymmetry": 0.46}, "Se2": {"Vzz_1e21_V_per_m2": -45.4, "asymmetry": 0.37}, "Se3": {"Vzz_1e21_V_per_m2": -47.6, "asymmetry": 0.59}, "I": {"Vzz_1e21_V_per_m2": -30.7, "asymmetry": 0.89, "isotope": "127I", "quadrupole_coupling_size_MHz": 511, "highest_NQR_line_MHz": 138}}}, "structure": {"cell": {"a": 14.77, "b": 11.986, "c": 12.325}, "sites": [["Cu", "8d", 0.0972, 0, 0], ["P", "16g", 0.1085, 0.1476, 0.2586], ["P", "16g", 0.1819, 0.0363, 0.1454], ["Se", "8e", 0.25, 0.4059, 0.25], ["Se", "8f", 0, 0.0226, 0.3102], ["Se", "16g", 0.2028, 0.1492, 0.4061], ["I", "8f", 0, 0.1817, 0.9781]], "relaxed_in": "r²SCAN+rVV10", "starting_structure": "a calculated one from the Materials Project"}, "ground_state": {"method": "r²SCAN+rVV10", "program": "dft", "energy_above_hull_meV_per_atom": 0, "magnetic_order": "none"}, "notes_on_the_results": {"notes": ["By Löwdin's projections, Cu's d orbitals hold 9.77 electrons, and dxy + dx²−y² − (dxz + dyz)/2 − dz² is +0.03, with z along the axis of Vzz. These counts move charge from anions to cations, so they compare only between sites with like neighbours, and to about 0.03 electron. A positive imbalance makes Vzz more positive, but uneven p orbitals, which aren't counted, often outweigh it.", "Where the asymmetry is near 1, Vzz's sign and axis say little."]}, "run_times": {"this_property": ["r²SCAN+rVV10 single point with electric field gradients (40 atoms, 45 k-points): 36 s on 16 vCPUs (AMD EPYC).", "r²SCAN+rVV10 single point (40 atoms, 45 k-points): 66 s on 16 vCPUs (Intel Xeon).", "Together these used 27 vCPU-minutes."]}}